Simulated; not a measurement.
{"formula": "Sr3SiO5", "space_group": "P4/ncc", "property": "shifts of the vibrations at Γ with pressure", "method": {"name": "harmonic modes at Γ, from force constants by perturbation theory in r²SCAN, in cells with 2% less and more volume, with the shape and atoms relaxed", "program": "The DFT code, with our own scripts for the modes and their slopes", "known_error": "In our tests on 14 insulators without moments, half of 62 measured slopes, all under 10 cm⁻¹ per GPa, were met within 0.4, and nine in ten within 1.1."}, "notes": ["A Grüneisen parameter is −d ln ν/d ln V, and a slope is that times the frequency over the bulk modulus, both at zero pressure and 0 K.", "In our tests, two codes' Grüneisen parameters differed by up to 0.15 for lines above 170 cm⁻¹, and mostly by up to 0.4 for those from 90 to 150, and none under 90 was compared. For a line near 90 cm⁻¹ that pressure softens fast, they were −5.9 and −4.4.", "Polar modes are taken at their transverse frequencies.", "The remaining notes are on the crystal's structure and ground state.", "The gap in r²SCAN is typically 20 to 30% too narrow, by our tests."], "caution": "Some of these results are doubtful; see the notes after them.", "structure": {"origin_choice": 2, "cell": {"a": 6.954, "c": 10.789}, "sites": [["Sr", "4c", 0.25, 0.25, 0.0088], ["Sr", "8f", 0.0615, 0.9385, 0.25], ["Si", "4b", 0.75, 0.25, 0], ["O", "4c", 0.25, 0.25, 0.2797], ["O", "16g", 0.0911, 0.6519, 0.4079]], "relaxed_in": "r²SCAN", "starting_structure": "a measured one from the Crystallography Open Database"}, "values": {"highest_mode_slope_cm-1_per_GPa": 8.3, "highest_mode_gruneisen_parameter": 0.5, "least_gruneisen_parameter_of_modes_from_50_cm-1": null, "modes": [{"frequency_cm-1": 59, "symmetry": "Eg", "allowed_in": "Raman", "gruneisen_parameter": 7.7, "slope_cm-1_per_GPa": 7.6, "kinetic_energy_and_motion": "Sr 77%, O 21%"}, {"frequency_cm-1": 60, "symmetry": "Eu", "allowed_in": "infrared", "gruneisen_parameter": null, "slope_cm-1_per_GPa": null, "kinetic_energy_and_motion": "Sr 51%, O 45%"}, {"frequency_cm-1": 83, "symmetry": "A2g", "allowed_in": "neither Raman nor infrared", "gruneisen_parameter": 1.1, "slope_cm-1_per_GPa": 1.5, "kinetic_energy_and_motion": "Sr 95%"}, {"frequency_cm-1": 84, "symmetry": "Eu", "allowed_in": "infrared", "gruneisen_parameter": null, "slope_cm-1_per_GPa": null, "kinetic_energy_and_motion": "Sr 69%, O 29%"}, {"frequency_cm-1": 90, "symmetry": "Eg", "allowed_in": "Raman", "gruneisen_parameter": 1.8, "slope_cm-1_per_GPa": 2.8, "kinetic_energy_and_motion": "Sr 79%, O 18%"}, {"frequency_cm-1": 94, "symmetry": "B1g", "allowed_in": "Raman", "gruneisen_parameter": 3.9, "slope_cm-1_per_GPa": 6.2, "kinetic_energy_and_motion": "Sr 99%"}, {"frequency_cm-1": 96, "symmetry": "Eg", "allowed_in": "Raman", "gruneisen_parameter": 1.8, "slope_cm-1_per_GPa": 2.9, "kinetic_energy_and_motion": "Sr 96%"}, {"frequency_cm-1": 96, "symmetry": "B1u", "allowed_in": "neither Raman nor infrared", "gruneisen_parameter": 3.6, "slope_cm-1_per_GPa": 5.8, "kinetic_energy_and_motion": "Sr 100%"}, {"frequency_cm-1": 99, "symmetry": "A1g", "allowed_in": "Raman", "gruneisen_parameter": null, "slope_cm-1_per_GPa": null, "kinetic_energy_and_motion": "Sr 62%, O 38%"}, {"frequency_cm-1": 102, "symmetry": "A1u", "allowed_in": "neither Raman nor infrared", "gruneisen_parameter": 1.8, "slope_cm-1_per_GPa": 3.1, "kinetic_energy_and_motion": "Sr 90%"}, {"frequency_cm-1": 124, "symmetry": "B1u", "allowed_in": "neither Raman nor infrared", "gruneisen_parameter": 1.1, "slope_cm-1_per_GPa": 2.4, "kinetic_energy_and_motion": "Sr 77%, O 23%"}, {"frequency_cm-1": 130, "symmetry": "Eg", "allowed_in": "Raman", "gruneisen_parameter": 0.7, "slope_cm-1_per_GPa": 1.5, "kinetic_energy_and_motion": "Sr 64%, O 23%"}, {"frequency_cm-1": 132, "symmetry": "Eu", "allowed_in": "infrared", "gruneisen_parameter": 1.0, "slope_cm-1_per_GPa": 2.3, "kinetic_energy_and_motion": "Sr 90%"}, {"frequency_cm-1": 135, "symmetry": "A1g", "allowed_in": "Raman", "gruneisen_parameter": 0.4, "slope_cm-1_per_GPa": 0.9, "kinetic_energy_and_motion": "Sr 100%"}, {"frequency_cm-1": 139, "symmetry": "B1g", "allowed_in": "Raman", "gruneisen_parameter": 1.0, "slope_cm-1_per_GPa": 2.3, "kinetic_energy_and_motion": "Sr 99%"}, {"frequency_cm-1": 149, "symmetry": "A1u", "allowed_in": "neither Raman nor infrared", "gruneisen_parameter": 1.8, "slope_cm-1_per_GPa": 4.5, "kinetic_energy_and_motion": "Sr 96%"}, {"frequency_cm-1": 153, "symmetry": "Eg", "allowed_in": "Raman", "gruneisen_parameter": 0.5, "slope_cm-1_per_GPa": 1.2, "kinetic_energy_and_motion": "Sr 70%, O 26%"}, {"frequency_cm-1": 155, "symmetry": "A2u", "allowed_in": "infrared", "gruneisen_parameter": -0.5, "slope_cm-1_per_GPa": -1.3, "kinetic_energy_and_motion": "Sr 82%"}, {"frequency_cm-1": 158, "symmetry": "Eu", "allowed_in": "infrared", "gruneisen_parameter": -1.1, "slope_cm-1_per_GPa": -3.0, "kinetic_energy_and_motion": "Sr 54%, O 43%"}, {"frequency_cm-1": 158, "symmetry": "A2g", "allowed_in": "neither Raman nor infrared", "gruneisen_parameter": -0.2, "slope_cm-1_per_GPa": -0.5, "kinetic_energy_and_motion": "Sr 61%, O 39%"}, {"frequency_cm-1": 165, "symmetry": "Eu", "allowed_in": "infrared", "gruneisen_parameter": 1.1, "slope_cm-1_per_GPa": 3.1, "kinetic_energy_and_motion": "Sr 67%, O 25%"}, {"frequency_cm-1": 173, "symmetry": "B2g", "allowed_in": "Raman", "gruneisen_parameter": 1.11, "slope_cm-1_per_GPa": 3.2, "kinetic_energy_and_motion": "Sr 78%"}, {"frequency_cm-1": 174, "symmetry": "Eu", "allowed_in": "infrared", "gruneisen_parameter": -0.68, "slope_cm-1_per_GPa": -2.0, "kinetic_energy_and_motion": "O 73%, Sr 26%; turns SiO₄ groups"}, {"frequency_cm-1": 174, "symmetry": "A2g", "allowed_in": "neither Raman nor infrared", "gruneisen_parameter": -0.38, "slope_cm-1_per_GPa": -1.1, "kinetic_energy_and_motion": "Sr 65%, O 35%"}, {"frequency_cm-1": 179, "symmetry": "Eg", "allowed_in": "Raman", "gruneisen_parameter": 0.36, "slope_cm-1_per_GPa": 1.1, "kinetic_energy_and_motion": "O 49%, Sr 45%"}, {"frequency_cm-1": 180, "symmetry": "B2u", "allowed_in": "neither Raman nor infrared", "gruneisen_parameter": null, "slope_cm-1_per_GPa": null, "kinetic_energy_and_motion": "O 87%; turns SiO₄ groups"}, {"frequency_cm-1": 182, "symmetry": "A1g", "allowed_in": "Raman", "gruneisen_parameter": -1.93, "slope_cm-1_per_GPa": -6.0, "kinetic_energy_and_motion": "O 63%, Sr 37%"}, {"frequency_cm-1": 186, "symmetry": "A2u", "allowed_in": "infrared", "gruneisen_parameter": 1.39, "slope_cm-1_per_GPa": 4.4, "kinetic_energy_and_motion": "Sr 81%, O 16%"}, {"frequency_cm-1": 189, "symmetry": "B1u", "allowed_in": "neither Raman nor infrared", "gruneisen_parameter": -0.36, "slope_cm-1_per_GPa": -1.1, "kinetic_energy_and_motion": "O 77%, Sr 23%; turns SiO₄ groups"}, {"frequency_cm-1": 189, "symmetry": "Eu", "allowed_in": "infrared", "gruneisen_parameter": 0.49, "slope_cm-1_per_GPa": 1.6, "kinetic_energy_and_motion": "O 69%, Si 18%; shifts SiO₄ groups"}, {"frequency_cm-1": 192, "symmetry": "Eu", "allowed_in": "infrared", "gruneisen_parameter": 0.64, "slope_cm-1_per_GPa": 2.1, "kinetic_energy_and_motion": "Sr 56%, O 37%"}, {"frequency_cm-1": 196, "symmetry": "Eg", "allowed_in": "Raman", "gruneisen_parameter": 0.46, "slope_cm-1_per_GPa": 1.5, "kinetic_energy_and_motion": "O 47%, Sr 46%"}, {"frequency_cm-1": 211, "symmetry": "B2u", "allowed_in": "neither Raman nor infrared", "gruneisen_parameter": 0.73, "slope_cm-1_per_GPa": 2.6, "kinetic_energy_and_motion": "Sr 86%"}, {"frequency_cm-1": 216, "symmetry": "B1g", "allowed_in": "Raman", "gruneisen_parameter": 2.03, "slope_cm-1_per_GPa": 7.4, "kinetic_energy_and_motion": "O 73%, Si 26%; shifts SiO₄ groups"}, {"frequency_cm-1": 219, "symmetry": "A2u", "allowed_in": "infrared", "gruneisen_parameter": 0.87, "slope_cm-1_per_GPa": 3.2, "kinetic_energy_and_motion": "Sr 57%, O 36%"}, {"frequency_cm-1": 220, "symmetry": "Eg", "allowed_in": "Raman", "gruneisen_parameter": 1.32, "slope_cm-1_per_GPa": 4.9, "kinetic_energy_and_motion": "O 82%, Si 15%"}, {"frequency_cm-1": 230, "symmetry": "Eg", "allowed_in": "Raman", "gruneisen_parameter": 1.36, "slope_cm-1_per_GPa": 5.3, "kinetic_energy_and_motion": "O 76%"}, {"frequency_cm-1": 240, "symmetry": "B2g", "allowed_in": "Raman", "gruneisen_parameter": 2.06, "slope_cm-1_per_GPa": 8.4, "kinetic_energy_and_motion": "O 62%, Sr 20%, Si 18%; shifts SiO₄ groups"}, {"frequency_cm-1": 241, "symmetry": "A2g", "allowed_in": "neither Raman nor infrared", "gruneisen_parameter": 0.79, "slope_cm-1_per_GPa": 3.2, "kinetic_energy_and_motion": "Sr 63%, O 37%"}, {"frequency_cm-1": 242, "symmetry": "A1u", "allowed_in": "neither Raman nor infrared", "gruneisen_parameter": 0.35, "slope_cm-1_per_GPa": 1.4, "kinetic_energy_and_motion": "O 76%, Si 23%; shifts SiO₄ groups"}, {"frequency_cm-1": 272, "symmetry": "A2u", "allowed_in": "infrared", "gruneisen_parameter": -0.81, "slope_cm-1_per_GPa": -3.7, "kinetic_energy_and_motion": "O 95%"}, {"frequency_cm-1": 293, "symmetry": "Eg", "allowed_in": "Raman", "gruneisen_parameter": 2.46, "slope_cm-1_per_GPa": 12.2, "kinetic_energy_and_motion": "O 97%"}, {"frequency_cm-1": 294, "symmetry": "A1g", "allowed_in": "Raman", "gruneisen_parameter": 0.02, "slope_cm-1_per_GPa": 0.1, "kinetic_energy_and_motion": "O 100%"}, {"frequency_cm-1": 298, "symmetry": "Eu", "allowed_in": "infrared", "gruneisen_parameter": 2.3, "slope_cm-1_per_GPa": 11.6, "kinetic_energy_and_motion": "O 97%"}, {"frequency_cm-1": 314, "symmetry": "A1u", "allowed_in": "neither Raman nor infrared", "gruneisen_parameter": -0.79, "slope_cm-1_per_GPa": -4.2, "kinetic_energy_and_motion": "O 73%"}, {"frequency_cm-1": 346, "symmetry": "B1g", "allowed_in": "Raman", "gruneisen_parameter": -0.55, "slope_cm-1_per_GPa": -3.2, "kinetic_energy_and_motion": "O 99%; bends SiO₄ groups"}, {"frequency_cm-1": 348, "symmetry": "A2g", "allowed_in": "neither Raman nor infrared", "gruneisen_parameter": -0.2, "slope_cm-1_per_GPa": -1.2, "kinetic_energy_and_motion": "O 92%"}, {"frequency_cm-1": 349, "symmetry": "B2g", "allowed_in": "Raman", "gruneisen_parameter": -0.85, "slope_cm-1_per_GPa": -5.0, "kinetic_energy_and_motion": "O 99%; bends SiO₄ groups"}, {"frequency_cm-1": 352, "symmetry": "Eu", "allowed_in": "infrared", "gruneisen_parameter": 1.96, "slope_cm-1_per_GPa": 11.7, "kinetic_energy_and_motion": "O 97%"}, {"frequency_cm-1": 362, "symmetry": "B1u", "allowed_in": "neither Raman nor infrared", "gruneisen_parameter": -0.03, "slope_cm-1_per_GPa": -0.2, "kinetic_energy_and_motion": "O 100%; bends SiO₄ groups"}, {"frequency_cm-1": 373, "symmetry": "Eg", "allowed_in": "Raman", "gruneisen_parameter": 1.73, "slope_cm-1_per_GPa": 10.9, "kinetic_energy_and_motion": "O 92%"}, {"frequency_cm-1": 380, "symmetry": "A2u", "allowed_in": "infrared", "gruneisen_parameter": 0.41, "slope_cm-1_per_GPa": 2.7, "kinetic_energy_and_motion": "O 96%; bends SiO₄ groups"}, {"frequency_cm-1": 385, "symmetry": "B2u", "allowed_in": "neither Raman nor infrared", "gruneisen_parameter": -0.04, "slope_cm-1_per_GPa": -0.3, "kinetic_energy_and_motion": "O 99%; bends SiO₄ groups"}, {"frequency_cm-1": 403, "symmetry": "A1u", "allowed_in": "neither Raman nor infrared", "gruneisen_parameter": 0.53, "slope_cm-1_per_GPa": 3.6, "kinetic_energy_and_motion": "O 99%; bends SiO₄ groups"}, {"frequency_cm-1": 428, "symmetry": "A1g", "allowed_in": "Raman", "gruneisen_parameter": 0.42, "slope_cm-1_per_GPa": 3.1, "kinetic_energy_and_motion": "O 100%; bends SiO₄ groups"}, {"frequency_cm-1": 445, "symmetry": "A2g", "allowed_in": "neither Raman nor infrared", "gruneisen_parameter": 0.3, "slope_cm-1_per_GPa": 2.3, "kinetic_energy_and_motion": "O 94%; bends SiO₄ groups"}, {"frequency_cm-1": 488, "symmetry": "Eu", "allowed_in": "infrared", "gruneisen_parameter": 0.14, "slope_cm-1_per_GPa": 1.1, "kinetic_energy_and_motion": "O 70%, Si 29%; bends SiO₄ groups"}, {"frequency_cm-1": 503, "symmetry": "Eg", "allowed_in": "Raman", "gruneisen_parameter": 0.13, "slope_cm-1_per_GPa": 1.1, "kinetic_energy_and_motion": "O 79%, Si 20%; bends SiO₄ groups"}, {"frequency_cm-1": 503, "symmetry": "Eu", "allowed_in": "infrared", "gruneisen_parameter": 0.22, "slope_cm-1_per_GPa": 1.9, "kinetic_energy_and_motion": "O 70%, Si 30%; bends SiO₄ groups"}, {"frequency_cm-1": 504, "symmetry": "Eg", "allowed_in": "Raman", "gruneisen_parameter": 0.13, "slope_cm-1_per_GPa": 1.1, "kinetic_energy_and_motion": "O 75%, Si 22%; bends SiO₄ groups"}, {"frequency_cm-1": 514, "symmetry": "B1g", "allowed_in": "Raman", "gruneisen_parameter": 0.28, "slope_cm-1_per_GPa": 2.4, "kinetic_energy_and_motion": "O 71%, Si 29%; bends SiO₄ groups"}, {"frequency_cm-1": 517, "symmetry": "A2u", "allowed_in": "infrared", "gruneisen_parameter": 0.14, "slope_cm-1_per_GPa": 1.2, "kinetic_energy_and_motion": "O 69%, Si 29%; bends SiO₄ groups"}, {"frequency_cm-1": 530, "symmetry": "A1u", "allowed_in": "neither Raman nor infrared", "gruneisen_parameter": 0.05, "slope_cm-1_per_GPa": 0.4, "kinetic_energy_and_motion": "O 82%, Si 17%; bends SiO₄ groups"}, {"frequency_cm-1": 538, "symmetry": "B2g", "allowed_in": "Raman", "gruneisen_parameter": 0.32, "slope_cm-1_per_GPa": 2.9, "kinetic_energy_and_motion": "O 72%, Si 26%; bends SiO₄ groups"}, {"frequency_cm-1": 845, "symmetry": "A1g", "allowed_in": "Raman", "gruneisen_parameter": 0.42, "slope_cm-1_per_GPa": 6.0, "kinetic_energy_and_motion": "O 100%; stretches Si–O symmetrically"}, {"frequency_cm-1": 846, "symmetry": "B1u", "allowed_in": "neither Raman nor infrared", "gruneisen_parameter": 0.43, "slope_cm-1_per_GPa": 6.2, "kinetic_energy_and_motion": "O 100%; stretches Si–O symmetrically"}, {"frequency_cm-1": 848, "symmetry": "A2g", "allowed_in": "neither Raman nor infrared", "gruneisen_parameter": 0.43, "slope_cm-1_per_GPa": 6.1, "kinetic_energy_and_motion": "O 100%; stretches Si–O symmetrically"}, {"frequency_cm-1": 853, "symmetry": "B2u", "allowed_in": "neither Raman nor infrared", "gruneisen_parameter": 0.46, "slope_cm-1_per_GPa": 6.7, "kinetic_energy_and_motion": "O 100%; stretches Si–O symmetrically"}, {"frequency_cm-1": 886, "symmetry": "Eu", "allowed_in": "infrared", "gruneisen_parameter": 0.46, "slope_cm-1_per_GPa": 6.8, "kinetic_energy_and_motion": "O 57%, Si 43%; stretches Si–O antisymmetrically"}, {"frequency_cm-1": 899, "symmetry": "Eg", "allowed_in": "Raman", "gruneisen_parameter": 0.49, "slope_cm-1_per_GPa": 7.5, "kinetic_energy_and_motion": "O 55%, Si 45%; stretches Si–O antisymmetrically"}, {"frequency_cm-1": 900, "symmetry": "Eu", "allowed_in": "infrared", "gruneisen_parameter": 0.44, "slope_cm-1_per_GPa": 6.8, "kinetic_energy_and_motion": "O 59%, Si 41%; stretches Si–O antisymmetrically"}, {"frequency_cm-1": 920, "symmetry": "Eg", "allowed_in": "Raman", "gruneisen_parameter": 0.48, "slope_cm-1_per_GPa": 7.5, "kinetic_energy_and_motion": "O 56%, Si 44%; stretches Si–O antisymmetrically"}, {"frequency_cm-1": 923, "symmetry": "B1g", "allowed_in": "Raman", "gruneisen_parameter": 0.55, "slope_cm-1_per_GPa": 8.6, "kinetic_energy_and_motion": "O 55%, Si 45%; stretches Si–O antisymmetrically"}, {"frequency_cm-1": 927, "symmetry": "A2u", "allowed_in": "infrared", "gruneisen_parameter": 0.49, "slope_cm-1_per_GPa": 7.7, "kinetic_energy_and_motion": "O 54%, Si 46%; stretches Si–O antisymmetrically"}, {"frequency_cm-1": 928, "symmetry": "B2g", "allowed_in": "Raman", "gruneisen_parameter": 0.54, "slope_cm-1_per_GPa": 8.5, "kinetic_energy_and_motion": "O 55%, Si 45%; stretches Si–O antisymmetrically"}, {"frequency_cm-1": 993, "symmetry": "A1u", "allowed_in": "neither Raman nor infrared", "gruneisen_parameter": 0.5, "slope_cm-1_per_GPa": 8.3, "kinetic_energy_and_motion": "O 54%, Si 45%; stretches Si–O antisymmetrically"}], "bulk_modulus_GPa": 59, "percent_change_of_axes_for_1_percent_of_volume": {"a": 0.48, "c": 0.04}}, "ground_state": {"method": "r²SCAN", "program": "dft", "energy_above_hull_meV_per_atom": 6, "magnetic_order": "none"}, "notes_on_the_results": {"notes": ["The lines at 60, 84, 99 and 180 cm⁻¹ move too unevenly on the two sides to have a single slope. Squeezing and stretching give Grüneisen parameters of 4.14 and −0.28 at 60 cm⁻¹; 2.58 and 0.45 at 84 cm⁻¹; 0.79 and −0.99 at 99 cm⁻¹; −0.66 and −1.96 at 180 cm⁻¹. Any other figure for such a line is the mean of the two sides', and counts as no value.", "A separate calculation of its harmonic spectrum, by frozen waves, found no imaginary mode at its own wavevectors.", "The remaining notes are on the crystal's structure and ground state.", "Learned potentials relaxed some other structures of this formula and put them higher, and DFT didn't calculate them, so one may still be lower."]}, "run_times": {"this_property": ["r²SCAN relaxation in a fixed cell, 5 runs (36 atoms, 72 k-points): from 11 s (2 steps) to 28 s (5 steps) on 16 vCPUs (AMD EPYC), summing to 1.7 min.", "r²SCAN DFPT Γ-point phonons with their ground state, 3 runs (36 atoms, 36 k-points): 80 s to 1.8 min each on 16 vCPUs (AMD EPYC), summing to 4.5 min.", "Together these used 98 vCPU-minutes."]}}